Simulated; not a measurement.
{"formula": "Cs2La2HfS6", "space_group": "C2/m", "property": "orbital make-up of the electronic states", "method": {"name": "r²SCAN+rVV10, with Löwdin's projections of the states", "program": "our DFT code", "known_error": "In our tests on 61 crystals, our DFT code and VASP agreed within 0.05 eV on a centre and 1 point on a share nine times in ten, but another choice of orbitals often changes a share by 10 to 60% of itself, and typically moves a centre by 0.1 eV, or by 0.3 for an early metal's d and 0.7 for a metal's p."}, "notes": ["Our DFT code projects the states on free atoms' orbitals, made orthogonal by Löwdin's method, and our own script averages over energy, so counts and shares are approximate.", "A shell's centre is the mean energy of the middle 80% of its filled states, over all its element's atoms, and its marks are the means around their 10% and 90% points. Its count includes its share of the bonds, so a formally empty shell has one too.", "Energies are from the valence-band top, and states are counted down to −12 eV, or −17 for Cs 5p, La 5d, Hf 5d and S 3p. A shell may have gaps between its marks, so its centre is a mean and needn't be a level. Weight in a distant band can pull a mark far out, and the centre too.", "The shares of the highest filled and the lowest empty state are means over any states that are degenerate with them. Those within 0.3 eV can differ, since a flatter band nearby can outweigh that state.", "The rest of the states lies in shells that aren't named, such as most elements' outer s, or in no orbital, as between the atoms. Most metals' empty p shells aren't projected on, so their neighbours' counts and shares take in part of that weight.", "The empty d shell of Cs isn't projected on, so the other atoms' shares take in part of that weight.", "The d shell of La is wide enough to take in part of the neighbours' states, so its weight in the filled states can be too high.", "The f shell of La is empty in the free atom, so its count is mixed in from other states, and its weight in the filled states depends much on the projection.", "r²SCAN puts the empty f levels of La too low, so their share of the lowest empty states can be too high.", "These states are calculated without spin–orbit coupling, which would split Cs 5p and Hf 5d.", "The remaining notes are on the crystal's structure and ground state.", "The gap in r²SCAN+rVV10 is typically 20 to 30% too narrow, by our tests."], "structure": {"cell": {"a": 7.138, "b": 12.196, "c": 8.476, "beta": 106.74}, "sites": [["Cs", "4g", 0, 0.172, 0], ["La", "4h", 0, 0.334, 0.5], ["Hf", "2c", 0, 0, 0.5], ["S", "4i", 0.2361, 0, 0.3207], ["S", "8j", 0.2127, 0.151, 0.6798]], "relaxed_in": "r²SCAN+rVV10", "starting_structure": "a calculated one from the Alexandria database"}, "values": {"filled_shells": {"Cs 5p": {"electrons_per_atom": 6.0, "centre_eV": -7.63, "lower_mark_eV": -8.0, "upper_mark_eV": -7.4}, "La 5d": {"electrons_per_atom": 1.7, "centre_eV": null, "lower_mark_eV": null, "upper_mark_eV": -0.7}, "La 4f": {"electrons_per_atom": 0.2, "centre_eV": -0.71, "lower_mark_eV": -4.2, "upper_mark_eV": -0.1}, "Hf 5d": {"electrons_per_atom": 2.5, "centre_eV": null, "lower_mark_eV": null, "upper_mark_eV": -1.4}, "S 3p": {"electrons_per_atom": 4.8, "centre_eV": -1.28, "lower_mark_eV": -2.5, "upper_mark_eV": -0.2}}, "shares_within_0.3_eV_of_the_valence_band_top_percent": {"S 3p": 90, "La 4f": 3, "La 5d": 2, "the rest": 4}, "shares_within_0.3_eV_of_the_conduction_band_bottom_percent": {"La 5d": 47, "Hf 5d": 24, "S 3p": 11, "La 4f": 3, "the rest": 15}, "shares_of_the_highest_filled_state_percent": {"S 3p": 92, "La 4f": 5, "La 5d": 1, "the rest": 2}, "shares_of_the_lowest_empty_state_percent": {"La 5d": 43, "Hf 5d": 25, "S 3p": 11, "La 4f": 1, "the rest": 20}}, "ground_state": {"method": "r²SCAN+rVV10", "program": "our DFT code", "energy_above_hull_meV_per_atom": 48, "magnetic_order": "none"}, "notes_on_the_results": {"notes": ["Part of La 5d lies far down, among the s bands, which pull its lower mark down to −11.1 eV, and can pull its centre too, which comes out at −2.81 eV, so neither is given as a value.", "Part of Hf 5d lies far down, among the s bands, which pull its lower mark down to −10.5 eV, and can pull its centre too, which comes out at −2.75 eV, so neither is given as a value.", "The highest energy at which Cs 5p holds most of the states is −7.31 eV, and the next band begins 4.15 eV above that."]}, "run_times": {"this_property": ["Our DFT code, r²SCAN+rVV10 single point with density of states (11 atoms, 75 k-points, 700-point k-mesh for the density of states): 37 s on 16 vCPUs (Intel Xeon)."]}}